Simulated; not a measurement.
{"formula": "VW2B2", "space_group": "P4/mbm", "property": "Bader charges", "method": {"name": "r²SCAN, with Bader's analysis of the density", "program": "our DFT code", "known_error": "In our tests on over 100 crystals, our DFT code's and VASP's mean charges of an element differed by 0.01 e in the median, and by about 0.3 e at most, in perchlorates, where our DFT code's match a calculation with all the electrons."}, "notes": ["A Bader charge is not an oxidation state: in a salt it's usually smaller, and in an alloy it also counts how the atoms share the space.", "Our own script averages the atoms' charges, and gives any maximum of the density on a bond between two like atoms of a non-metal or metalloid to those atoms.", "Electrons between the atoms, as in an electride, count as an atom's unless the density has a maximum there.", "The values leave out spin–orbit coupling."], "values": {"mean_charges_e": {"V": 0.97, "W": 0.61, "B": -1.09}, "mean_basin_volumes_Å3": {"V": 8.9, "W": 13.6, "B": 9.0}}, "structure": {"cell": {"a": 5.872, "c": 3.135}, "sites": [["V", "2a", 0, 0, 0], ["W", "4h", 0.1777, 0.6777, 0.5], ["B", "4g", 0.3857, 0.8857, 0]], "relaxed_in": "r²SCAN", "starting_structure": "a calculated one from the Open Quantum Materials Database"}, "ground_state": {"method": "r²SCAN", "program": "our DFT code", "energy_above_hull_meV_per_atom": 0, "magnetic_order": "none"}, "run_times": {"this_property": ["Our DFT code, r²SCAN single point with Bader charges (10 atoms, 784 k-points): 33 s on 4 vCPUs (AMD EPYC)."]}}